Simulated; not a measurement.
{"formula": "Cs4Y3NpSe8", "space_group": "R-3m", "property": "orbital make-up of the electronic states", "method": {"name": "r²SCAN+rVV10, with Löwdin's projections of the states", "program": "our DFT code", "known_error": "In our tests on 61 crystals, our DFT code and VASP agreed within 0.05 eV on a centre and 1 point on a share nine times in ten, but another choice of orbitals often changes a share by 10 to 60% of itself, and typically moves a centre by 0.1 eV, or by 0.3 for an early metal's d and 0.7 for a metal's p."}, "notes": ["Our DFT code projects the states on free atoms' orbitals, made orthogonal by Löwdin's method, and our own script averages over energy, so counts and shares are approximate.", "A shell's centre is the mean energy of the middle 80% of its filled states, over all its element's atoms, and its marks are the means around their 10% and 90% points. Its count includes its share of the bonds, so a formally empty shell has one too.", "Energies are from the valence-band top, and states are counted down to −12 eV, or −17 for Cs 5p, Y 4d, Np 6d and Se 4p. A shell may have gaps between its marks, so its centre is a mean and needn't be a level. Weight in a distant band can pull a mark far out, and the centre too.", "In reality the 5f states of Np are much changed by spin–orbit coupling and by correlation, which are left out, so their figures are only a rough guide.", "The shares of the highest filled and the lowest empty state are means over any states that are degenerate with them. Those within 0.3 eV can differ, since a flatter band nearby can outweigh that state.", "The rest of the states lies in shells that aren't named, such as most elements' outer s, or in no orbital, as between the atoms. Most metals' empty p shells aren't projected on, so their neighbours' counts and shares take in part of that weight.", "The empty d shell of Cs isn't projected on, so the other atoms' shares take in part of that weight.", "The d shells of Y and Np are wide enough to take in part of the neighbours' states, so their weight in the filled states can be too high.", "These states are calculated without spin–orbit coupling, which would split Cs 5p and Se 4p.", "The remaining notes are on the crystal's structure and ground state.", "A partly filled 5f shell has several states in r²SCAN, and a calculation can end in one that is up to 0.1 eV per atom above the lowest, with another gap and another ranking of the magnetic orders.", "The ground state's moments on neptunium are the spins alone, without the orbital moments that spin–orbit coupling brings. The real moments on neptunium, and their order, may be quite different, or they may vanish.", "r²SCAN puts the filled 5f levels of neptunium too high and the empty ones too low, so the real gap may be much wider than r²SCAN's.", "With spin–orbit coupling a gap in r²SCAN+rVV10 is usually too narrow, so it needn't be nearer the real one than the gap without.", "r²SCAN+rVV10 can choose the wrong magnetic order, or give one to a crystal that really has none."], "caution": "The crystal's structure or ground state is in some doubt; see the notes after the results.", "values": {"filled_shells": {"Cs 5p": {"electrons_per_atom": 6.0, "centre_eV": -9.48, "lower_mark_eV": -10.0, "upper_mark_eV": -9.2}, "Y 4d": {"electrons_per_atom": 1.7, "centre_eV": null, "lower_mark_eV": null, "upper_mark_eV": -2.2}, "Np 6d": {"electrons_per_atom": 1.9, "centre_eV": null, "lower_mark_eV": null, "upper_mark_eV": -2.3}, "Np 5f": {"electrons_per_atom": 4.2, "centre_eV": -0.41, "lower_mark_eV": -1.8, "upper_mark_eV": -0.1}, "Se 4p": {"electrons_per_atom": 4.9, "centre_eV": -2.68, "lower_mark_eV": -3.8, "upper_mark_eV": -1.8}}, "shares_within_0.3_eV_of_the_valence_band_top_percent": {"Np 5f": 84, "Se 4p": 11, "Y 4d": 3, "the rest": 2}, "shares_within_0.3_eV_of_the_conduction_band_bottom_percent": {"Y 4d": 47, "Np 6d": 16, "Se 4p": 6, "Np 5f": 2, "the rest": 29}, "shares_of_the_highest_filled_state_percent": {"Np 5f": 76, "Se 4p": 23, "the rest": 1}, "shares_of_the_lowest_empty_state_percent": {"Y 4d": 40, "Np 6d": 25, "Se 4p": 5, "the rest": 31}, "other_spins_edge_below_the_valence_band_top_eV": 1.32, "other_spins_edge_above_the_conduction_band_bottom_eV": 0.1, "top_and_bottom_have_opposite_spins": false}, "structure": {"cell": {"a": 8.494, "c": 24.954}, "sites": [["Cs", "3a", 0, 0, 0], ["Cs", "9e", 0.5, 0, 0], ["Y", "9d", 0.5, 0, 0.5], ["Np", "3b", 0, 0, 0.5], ["Se", "6c", 0, 0, 0.2288], ["Se", "18h", 0.1637, 0.8363, 0.1039]], "relaxed_in": "r²SCAN+rVV10", "starting_structure": "a calculated one from the Alexandria database"}, "ground_state": {"method": "r²SCAN+rVV10", "program": "our DFT code", "energy_above_hull_meV_per_atom": 3, "magnetic_order": "ferromagnetic", "kind_of_order_is_decided_in_this_method": false}, "notes_on_the_results": {"notes": ["Part of Y 4d lies far down, among the s bands, which pull its lower mark down to −11.6 eV, and can pull its centre too, which comes out at −3.67 eV, so neither is given as a value.", "Part of Np 6d lies far down, among the s bands, which pull its lower mark down to −12.9 eV, and can pull its centre too, which comes out at −4.28 eV, so neither is given as a value.", "The highest energy at which Cs 5p holds most of the states is −9.14 eV, and the next band begins 4.80 eV above that.", "The remaining notes are on the crystal's structure and ground state.", "The magnetic order is undecided, since the lowest states are too close to rank with confidence.", "The gap depends on the order: in r²SCAN+rVV10 and on the same k-points, another state, with opposed spins and no net moment, has a gap that is 0.09 eV wider."]}, "run_times": {"this_property": ["Our DFT code, r²SCAN+rVV10 single point with density of states (16 atoms, 4×4×4 k-mesh, 448-point k-mesh for the density of states, spin-polarised): 6.2 min on 16 vCPUs (Intel Xeon)."]}}